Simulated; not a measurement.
{"formula": "Ca2PdGa5", "space_group": "Cmcm", "property": "electric field gradients and quadrupole couplings", "method": {"name": "r²SCAN", "program": "our DFT code", "known_error": "In our tests on 74 crystals, 83 quadrupole couplings of various elements lay typically 10% from the measured ones, and within 25% four times in five, though small ones can be far off."}, "notes": ["The gradients are for atoms at rest. Vzz is the tensor's principal value of largest size. A coupling is the size of eQVzz/h, for the isotope's tabulated quadrupole moment Q (Stone, IAEA, INDC(NDS)-0833, 2021). A site's number counts its element's sites in the structure's order.", "The gradient at Pd is what is left of large parts that cancel. In our repeats of gradients over 0.3 × 10²¹ V/m² that passed our other checks, our DFT code's and VASP's sizes differed by over a quarter at 3 of 36 sites of Pd and 12 of 55 of Pt."], "caution": "Some of these results are doubtful; see the notes after them.", "structure": {"cell": {"a": 4.216, "b": 16.659, "c": 9.132}, "sites": [["Ca", "4a", 0, 0, 0], ["Ca", "4c", 0, 0.1962, 0.25], ["Pd", "4c", 0, 0.5561, 0.25], ["Ga", "4c", 0, 0.4078, 0.25], ["Ga", "8f", 0, 0.1902, 0.6082], ["Ga", "8f", 0, 0.3556, 0.5265]], "relaxed_in": "r²SCAN", "starting_structure": "a calculated one from the Alexandria database"}, "values": {"sites": {"Ca1": {"Vzz_1e21_V_per_m2": 1.81, "asymmetry": 0.66, "isotope": "43Ca", "quadrupole_coupling_size_MHz": 1.79, "highest_NQR_line_MHz": 0.365}, "Ca2": {"Vzz_1e21_V_per_m2": -1.53, "asymmetry": 0.03, "isotope": "43Ca", "quadrupole_coupling_size_MHz": 1.51, "highest_NQR_line_MHz": 0.323}, "Pd": {"Vzz_1e21_V_per_m2": 15.2, "asymmetry": 0.16, "isotope": "105Pd", "quadrupole_coupling_size_MHz": 242, "highest_NQR_line_MHz": 72.2}, "Ga1": {"Vzz_1e21_V_per_m2": 5.65, "asymmetry": 0.49, "Vzz_axis": "along a", "isotope": "69Ga", "quadrupole_coupling_size_MHz": 23.4, "highest_NQR_line_MHz": 12.1}, "Ga2": {"Vzz_1e21_V_per_m2": 5.43, "asymmetry": 0.72, "Vzz_axis": "at 89° to its shortest bond (to Ga)", "isotope": "69Ga", "quadrupole_coupling_size_MHz": 22.5, "highest_NQR_line_MHz": 12.2}, "Ga3": {"Vzz_1e21_V_per_m2": 6.04, "asymmetry": 0.51, "Vzz_axis": "at 83° to its shortest bond (to Pd)", "isotope": "69Ga", "quadrupole_coupling_size_MHz": 25.0, "highest_NQR_line_MHz": 13.0}}}, "ground_state": {"method": "r²SCAN", "program": "our DFT code", "energy_above_hull_meV_per_atom": 75, "magnetic_order": "none"}, "notes_on_the_results": {"notes": ["By Löwdin's projections, Ga1's p orbital along the axis of Vzz holds 0.61 electrons, and the two across it 0.72 each on average; Ga2's p orbital along the axis of Vzz holds 0.65 electrons, and the two across it 0.74 each on average; Ga3's p orbital along the axis of Vzz holds 0.69 electrons, and the two across it 0.81 each on average. These counts move charge from anions to cations, so they compare only between sites with like neighbours, and to about 0.03 electron. In our tests an imbalance of under 0.2 electron followed the gradient poorly.", "At Ca1, Ca2 and Pd, a coarser mesh of k-points may change the gradient by up to a quarter, or by 0.04 × 10²¹ V/m² where it is small."]}, "run_times": {"this_property": ["Our DFT code, r²SCAN single point with electric field gradients, 2 runs (16 atoms): 16 s (270 k-points) and 25 s (600 k-points) on 16 vCPUs (AMD EPYC).", "Our DFT code, r²SCAN single point (16 atoms, 270 k-points): 24 s on 16 vCPUs (Intel Xeon).", "Together these used 17 vCPU-minutes."]}}